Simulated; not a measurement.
{"formula": "Al2WO6", "space_group": "P-31m", "property": "dielectric response", "method": {"name": "r²SCAN perturbation theory, at 0 K", "program": "dft", "known_error": "In our tests against measurements, in r²SCAN, electronic permittivities under 5, in transition metals' compounds, were typically 10% off (4 crystals), and static ones from 20 to 40 were 16% off (20, mostly measured at room temperature)."}, "notes": ["The indices and the reflectance, at normal incidence, hold well below the gap and above the vibrations, and the polarisability is by Clausius and Mossotti's relation. A single permittivity is a mean over directions, and the single index and the reflectance follow from the mean electronic permittivity. The principal indices are listed lowest first, and the birefringence is their spread.", "Tensors have x along a and y in the plane of a and b, and a Born tensor is that of the atom at its site's listed position, with a row for each direction of the field.", "The listed frequencies are harmonic, at Γ and transverse, with each degenerate set given once. Stability away from Γ wasn't calculated.", "The values leave out spin–orbit coupling.", "The remaining notes are on the crystal's structure and ground state.", "The gap in r²SCAN is typically 20 to 30% too narrow, by our tests."], "caution": "Some of these results are doubtful; see the notes after them.", "structure": {"cell": {"a": 4.755, "c": 4.274}, "sites": [["Al", "2c", "1/3", "2/3", 0], ["W", "1b", 0, 0, 0.5], ["O", "6k", 0.331, 0, 0.2405]], "relaxed_in": "r²SCAN", "starting_structure": "a calculated one, made by putting other elements into a structure from the Materials Project or the Crystallography Open Database and relaxing it with the learned potential PET-OMat"}, "values": {"static_permittivity": 24.3, "electronic_permittivity": 4.84, "ionic_permittivity": 19.5, "refractive_index": 2.2, "principal_refractive_indices": [2.146, 2.146, 2.305], "birefringence": 0.16, "reflectance_below_the_gap": 0.141, "electronic_polarisability_Å3_per_formula_unit": 11.2, "static_permittivity_tensor": [[19.1, 0, 0], [0, 19.1, 0], [0, 0, 34.7]], "electronic_permittivity_tensor": [[4.6, 0, 0], [0, 4.6, 0], [0, 0, 5.31]], "born_charges_e": [{"site": "Al", "mean": 3.85, "tensor": [[3.68, 0, 0], [0, 3.68, 0], [0, 0, 4.19]]}, {"site": "W", "mean": 7.24, "tensor": [[7.07, 0, 0], [0, 7.07, 0], [0, 0, 7.6]]}, {"site": "O", "mean": -2.49, "tensor": [[-3.26, 0, 1.45], [0, -1.55, 0], [1.64, 0, -2.66]]}], "infrared_active_frequencies_cm-1": [263, 306, 397, 430, 507, 548, 553], "permittivity_that_each_adds": [7.05, 3.17, 3.82, 2.41, 2.2, 0.49, 0.34], "other_optical_frequencies_cm-1": [273, 360, 476, 507, 527, 539, 580, 704, 879], "highest_polar_longitudinal_frequency_cm-1": 859}, "ground_state": {"method": "r²SCAN", "program": "dft", "energy_above_hull_meV_per_atom": 35, "magnetic_order": "none"}, "notes_on_the_results": {"notes": ["The k-mesh may be coarse for the vibrations. It wasn't refined further, since a small error in their forces would change the static permittivity by under 4%.", "Of the 19.5 that the ions add to the mean permittivity, 7.05 comes from the vibration at 263 cm⁻¹ (kinetic energy 69% O and 30% W), 3.82 from that at 397 cm⁻¹ (54% Al and 45% O) and 3.17 from that at 306 cm⁻¹ (48% O and 42% W). The polar vibrations' mean frequency, weighted by what each adds and taken over inverse squares, is 325 cm⁻¹.", "The lowest optical vibration's kinetic energy is 69% O and 30% W, and the highest one's 100% O.", "The structure's symmetry forbids piezoelectricity.", "The remaining notes are on the crystal's structure and ground state.", "Another structure of this formula, one from Alexandria in space group P4_2/mnm, lies 22 meV per atom below the crystal."]}, "run_times": {"this_property": ["r²SCAN DFPT Γ-point phonons, permittivity and Born charges with their ground state (9 atoms, 150 k-points, further k-points of its own for the field's response): 38 s on 4 vCPUs (Intel Xeon 6975P-C)."]}}